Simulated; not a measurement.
{"formula": "Ca3Ni2Sn3", "space_group": "Cmcm", "property": "Mössbauer parameters", "of": {"nucleus": "119Sn"}, "method": {"name": "r²SCAN", "program": "dft", "known_error": "In our tests its isomer shifts missed 27 measured ones by 0.12 mm/s on average, and its splittings were typically a quarter off, and too large for tin(II)."}, "notes": ["The parameters are for atoms at rest. Velocities are for the γ ray of 23.87 keV. The splitting has the sign of eQVzz, for the excited level's tabulated quadrupole moment Q of −132 mb (Stone, IAEA, INDC(NDS)-0833, 2021). A site's number counts its element's sites in the structure's order.", "The isomer shift is against CaSnO₃ or SnO₂, from the density at the nucleus by a straight line that is fitted to the measured shifts of 27 sites. How well it ranks similar crystals hasn't been tested.", "Spin–orbit coupling is left out, which can move the gradients at and beside Sn. In our tests it moved some heavy elements' by next to nothing, and Bi's in Bi₂Se₃ by over half."], "values": {"sites": {"Sn1": {"isomer_shift_mm_per_s": 1.85, "quadrupole_splitting_mm_per_s": 0.18, "Vzz_1e21_V_per_m2": -2.13, "asymmetry": 0.33, "Vzz_axis": "along b"}, "Sn2": {"isomer_shift_mm_per_s": 1.92, "quadrupole_splitting_mm_per_s": -1.45, "Vzz_1e21_V_per_m2": 16.5, "asymmetry": 0.58, "Vzz_axis": "along b"}}, "mean_isomer_shift_mm_per_s": 1.9}, "structure": {"cell": {"a": 4.482, "b": 11.014, "c": 15.076}, "sites": [["Ca", "4c", 0, 0.1356, 0.25], ["Ca", "8f", 0, 0.4245, 0.1106], ["Ni", "8f", 0, 0.2871, 0.6004], ["Sn", "4c", 0, 0.8349, 0.25], ["Sn", "8f", 0, 0.1388, 0.0382]], "relaxed_in": "r²SCAN", "starting_structure": "a calculated one from the Alexandria database"}, "ground_state": {"method": "r²SCAN", "program": "dft", "energy_above_hull_meV_per_atom": 8, "magnetic_order": "none"}, "notes_on_the_results": {"notes": ["At Sn1, a coarser mesh of k-points changes the quadrupole splitting by 0.01 mm/s.", "By Löwdin's projections, Sn1's valence shell holds 1.44 s and 3.43 p electrons, of which the p orbital along the axis of Vzz holds 1.19 electrons, and the two across it 1.12 each on average; Sn2's valence shell holds 1.47 s and 3.11 p electrons, of which the p orbital along the axis of Vzz holds 0.90 electrons, and the two across it 1.11 each on average. These counts move charge from anions to cations, so they compare only between sites with like neighbours, and to about 0.03 electron. In our tests such counts followed large changes of a gradient, but not always those of about 10%. In a few test crystals an s electron was worth about +3.6 mm/s of shift, and a p electron −0.4."]}, "run_times": {"this_property": ["r²SCAN single point with electric field gradients, 2 runs (16 atoms): 21 s (288 k-points) and 22 s (480 k-points) on 16 vCPUs (AMD EPYC).", "r²SCAN single point (16 atoms, 288 k-points): 31 s on 16 vCPUs (AMD EPYC).", "Together these used 20 vCPU-minutes."]}}